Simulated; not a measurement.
{"formula": "Li3FeF6", "space_group": "Pna2_1", "property": "band gap and magnetic moments under pressure", "method": {"name": "r²SCAN+U (U = 2.5 eV on Fe), from cells of slightly less and more volume with the shape and atoms relaxed, at 0 K", "program": "dft", "known_error": "In our tests of r²SCAN on nine mostly stiff crystals without moments, the gap's dE/d ln V was on average 1.0 eV from the measured one and its dE/dP 7 meV per GPa, though a soft crystal's error per GPa can be many times that, and those tests say nothing of a magnet's slopes."}, "notes": ["The remaining notes are on the crystal's structure and ground state.", "In our tests on five chlorides and bromides, the gap in r²SCAN with a U was up to 1.5 eV too narrow. We have tested no fluoride, whose gap may be several eV too narrow.", "r²SCAN+U can choose the wrong magnetic order, or give one to a crystal that really has none."], "caution": "Some of these results are doubtful; see the notes after them.", "structure": {"cell": {"a": 9.52, "b": 8.434, "c": 5.003}, "sites": [["Li", "4a", 0.1026, 0.0524, 0], ["Li", "4a", 0.1247, 0.6373, 0.4916], ["Li", "4a", 0.1489, 0.4481, 0.9979], ["Fe", "4a", 0.1287, 0.2587, 0.4985], ["F", "4a", 0.0095, 0.4187, 0.675], ["F", "4a", 0.0205, 0.0918, 0.656], ["F", "4a", 0.0228, 0.2556, 0.1679], ["F", "4a", 0.2305, 0.4409, 0.3512], ["F", "4a", 0.2412, 0.2659, 0.819], ["F", "4a", 0.2489, 0.6092, 0.8155]], "relaxed_in": "r²SCAN+U (U = 2.5 eV on Fe)", "starting_structure": "a calculated one from the Materials Cloud three-dimensional crystals database, as copied in the data set Massive Atomic Diversity"}, "values": {"gap_slope_with_pressure_meV_per_GPa": -10.9, "gap_slope_with_log_volume_eV": 0.66, "least_direct_gap_slope_with_log_volume_eV": -0.86, "log_moment_slope_with_log_volume": 0.0, "hydrostatic_bulk_modulus_GPa": 60.2}, "ground_state": {"method": "r²SCAN+U", "program": "dft", "energy_above_hull_meV_per_atom": 0, "band_gap_eV": 3.94, "magnetic_order": "ferromagnetic", "kind_of_order_is_decided_in_this_method": false}, "notes_on_the_results": {"notes": ["With 2% less and more volume (steps of 0.02 in ln V), and the shape and atoms relaxed, in the same magnetic order, the pressure changes by +1.25 and −1.16 GPa, which is a bulk modulus of 60.2 GPa. Each 1% of volume changes a by 0.48%, b by 0.27% and c by 0.25%.", "The r²SCAN+U gap changes by −14 meV when squeezed and by +12 meV when stretched, so dE/d ln V is 0.66 eV and dE/dP is −10.9 meV per GPa.", "The least direct gap changes by +17 meV when squeezed and by −18 meV when stretched, so its dE/d ln V is −0.86 eV and its dE/dP is 14.2 meV per GPa.", "The integral of the spin density's size, which is 0.50 μB per atom, changes by 0.00% when squeezed and by 0.00% when stretched, so d ln m/d ln V is 0.00. The net moment doesn't change.", "A slope of under 1 eV in the volume is within the method's error, so even its sign is unsure.", "The remaining notes are on the crystal's structure and ground state.", "The magnetic order is undecided, since the lowest states are too close to rank with confidence.", "The gap depends on the order: in r²SCAN+U and on the same k-points, another state, with opposed spins and no net moment, has a gap that is 0.05 eV wider."]}, "run_times": {"this_property": ["r²SCAN+U relaxation in a fixed cell, 6 runs (40 atoms, 108 k-points, spin-polarised): from 55 s (2 steps) to 1.7 min (4 steps) on 16 vCPUs (AMD EPYC), summing to 7.5 min.", "r²SCAN+U single point with band energies, 3 runs (40 atoms, 108 k-points, bands at 54 k-points, spin-polarised): 58 to 81 s each on 16 vCPUs (AMD EPYC), summing to 3.5 min.", "Together these used 2.9 vCPU-hours."]}}